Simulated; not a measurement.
{"title": "Solution and diffusion of O in amorphous W₂N", "host": "amorphous W₂N", "guest": "O", "method": "Plane-wave PAW DFT in VASP 6.6.1, as means over periodic cells of 100 to 120 atoms that learned potentials quenched. The learned potential PET-MAD-S 1.6 mapped the guest's sites and hops. r²SCAN chose among them, and relaxed the lowest site and the highest saddle. PBEsol and RPBE are single points on those structures, scaled to their own volumes of the host, and may themselves prefer others. The searches, relaxations and vibrations used 400 eV, the k-point (¼, ¼, ¼), Gaussian smearing of 0.15 eV and, for most elements, cheaper PAW files. The final single points used 500 eV, a shifted 2×2×2 mesh and smearing of 0.1 eV, extrapolated to none, with the files N_GW_new, O_GW_new, W_sv. Atoms were moved without spin. r²SCAN's final run was repeated from starting moments for the glass alone, and for another structure if that or a rough test of its own gained over 0.01 eV. The lower counts, and the other methods have no spin. r²SCAN favours moments, so a few μB in a cell needn't mean that the real glass is magnetic. The potential's own forces on the glass alone were subtracted from it, and we added weak springs against the glass's rearrangements, which it puts too low. Sites and tops were ranked by DFT's single points, less the potential's estimate of their further relaxation, and it also chose the steps of DFT's relaxations. The highest saddle was converged on DFT's forces, has a negative curvature along its mode, and was relaxed to both sides. The energies of the other sites and tops are r²SCAN's single points at structures that the potential relaxed, and so are too high, and can lie over the converged saddle. The chain's neighbours and jumps are all the potential's, and its sample of places is spread evenly over the potential's ranking.", "lab_check": "This sort of case hasn't been checked against measurements. For H in metallic glasses, the same calculation mostly gave barriers that were too high, by 30 to 80%, and too low a D.", "known_errors": "Six cells with H, O or F were repeated in r²SCAN in four ways: on a 3×3×3 mesh, at 600 eV with more exact PAW files, relaxed on the final settings, and in a second program (our DFT code). The activation energy of diffusion moved by at most 0.08 eV or 6%, and the solution energy by at most 0.03 eV or 14% for H, and 0.11 eV or 3% for O and F. The search can err by more. A harder map, from another seed, changed neither energy in three cells with H. In six with O or F it left the solution energy alone, and changed the activation energy by −7 to +3%, or once by −13% through a fall of the glass's own. In three with Cl it moved the solution energy by −0.9 to +0.2 eV (up to 70%), and the activation energy by −8 to +39%. Relaxing four more sites in DFT gave a lower total energy in 2 of 12 cells with O or F, by 8 and 24% of the activation energy, perhaps through falls of the glass's own. No other guest had these tests. They came before a further search, with the guest in each host atom's place, which a cell names if it had it. Between the cells of one glass, the activation energy of diffusion has a standard deviation of about 15%. The solution energy's is 0.06 eV for H in alloys and 0.2 eV in nitrides and carbides (of a typical 0.4 eV), 0.2 to 0.3 eV for N, O and F (about 10%), 0.3 to 0.4 eV for B, C and Cl (35 to 50%), and 0.2, 0.45 and 0.7 eV for He, S and Ar (about 20%). Br's is 0.7 eV, as large as its typical value. A smaller difference between two hosts may be chance.", "the_host": {"cells": "3 periodic cells with no surface, chosen from four or five for a low energy and no strong Bragg peak, though so small a cell can be partly ordered or demixed. Learned potentials quenched them from the melt (PET-MAD-S 1.6 at about 300 K/ps), with springs to keep hot anions from pairing. The learned PET-MAD-S 1.6 annealed each briefly and kept whichever of 520 or more local disturbances, swaps of unlike atoms among them, lowered it, and r²SCAN relaxed it to about zero stress, in our DFT code, which also gave its density and modulus. Such a glass can still settle further, and a deposited film can be more porous, less pure or crystalline.", "atoms_in_a_cell": {"N": 36, "W": 72}, "density_g_cm3": 16.05, "rough_bulk_modulus_GPa": 280.0}, "definitions": "The guest is one added, neutral atom in a cell of fixed size. No atom is taken out, so a slow reaction with the film could end lower. Its solution energy is that of the lowest site found, over the glass and one atom's share of triplet O₂ gas, in the same method. The activation energy of permeation is that of the highest saddle on the lowest chain of hops found that repeats without end, in whichever direction is easiest, from the same zero, and can be negative. That of diffusion is the difference of the two. Both are for a dilute guest that has found the lowest site, with no pores, surfaces or other guests, and none of the three includes vibrations. A chain restores the glass once in each period, so any easier way that leaves it changed, as by trading places with its atoms, is missed. Sites at which the potential shows that the glass has had a fall of its own aren't used. Where DFT still finds that the glass's moves at the site or the saddle lower it without the guest, that energy counts from the lower glass. The guest's own damage can hide such a fall, and none is taken out of the total energies of the chain and the other places. Vibrations are the guest's own, harmonic, with the host held, and at the saddle the two highest count. All three can be real there, since the unstable mode also moves the host. A zero-point term is to be added to its energy. D can be off by several orders of magnitude, and by most when cold. It's the chain's mean squared jump times the quantum harmonic rate from the lowest site over the highest saddle, with no tunnelling, no other sites filled and no other saddles. Its mean over the cells is geometric. A partial volume comes from the rise in pressure and the host's rough bulk modulus, and so does the estimated change at a relaxed volume, which isn't included in any value. Neighbours are at most 15% farther than the nearest atom, or 28% once each distance is divided by the sum of the two covalent radii. atoms_near gives the x, y and z from the guest, in Å, of the atoms within 3.4 Å. Charges are Bader's.", "means_over_the_cells": {"solution_energy_eV": {"r²SCAN": -3.46, "PBEsol": -3.46, "RPBE": -2.81}, "activation_energy_of_permeation_eV": {"PBEsol": -0.46, "RPBE": -0.03}, "activation_energy_of_diffusion_eV": {"r²SCAN": 2.99, "PBEsol": 3.0, "RPBE": 2.79}, "zero-point_terms_eV": {"r²SCAN": {"solution_energy": 0.03, "activation_energy_of_permeation": 0.02, "activation_energy_of_diffusion": 0.0}}, "log10_of_D_in_m²_per_s": {"25 °C": {"r²SCAN": -57.4, "PBEsol": -57.6, "RPBE": -53.9, "spread": 3.6}, "100 °C": {"r²SCAN": -47.2, "PBEsol": -47.3, "RPBE": -44.5, "spread": 2.9}, "400 °C": {"r²SCAN": -29.2, "PBEsol": -29.2, "RPBE": -27.6, "spread": 1.6}}, "log10_of_the_ideal_gas's_pressure_in_bar_that_half_fills_the_lowest_site": {"25 °C": {"r²SCAN": -107.2, "PBEsol": -107.3, "RPBE": -85.4, "spread": 21.9}, "100 °C": {"r²SCAN": -83.8, "PBEsol": -83.8, "RPBE": -66.3, "spread": 17.5}, "400 °C": {"r²SCAN": -42.4, "PBEsol": -42.4, "RPBE": -32.7, "spread": 9.7}}}, "methods_agree_on_the_sign_of": {"solution_energy": true, "activation_energy_of_permeation": true}, "methods'_spread_as_a_%_of_the_activation_energy_of_diffusion": 7, "by_cell": {"cell 1": {"search": "On the potential, 220 starts, 100 shakes of the lower sites and 668 rough paths gave sites at 149 places over 1 Å apart, and 33 saddles. No saddles were found to join 15 of the paths that were refined, which count by their highest points. In its further search for the lowest site, 1077 starts had the guest in a host atom's place, and that atom in a hole beside it.", "solution_energy_eV": {"r²SCAN": -3.74, "PBEsol": -3.74, "RPBE": -3.11}, "activation_energy_of_permeation_eV": {"PBEsol": -0.07, "RPBE": 0.3}, "activation_energy_of_diffusion_eV": {"r²SCAN": 3.75, "PBEsol": 3.67, "RPBE": 3.41}, "r²SCAN": {"lowest_site": {"neighbours_Å": "W 2.09, W 2.16, W 2.22, W 2.25", "charge_e": -1.21, "cell's_moment_μB": {"with_the_guest": 0.0, "glass_alone": 0.0}, "wavenumbers_per_cm": "299, 391, 528", "partial_volume_Å³": 1.9, "estimated_change_at_a_relaxed_volume_eV": -0.02, "host's_largest_move_Å": "N 2.82", "without_the_guest": "the glass relaxes to another state, at +0.39 eV on the searches' settings", "atoms_near": "W 1.24 0.18 -1.67; W -1.72 1.20 0.52; W 0.05 -2.06 -0.82; W 1.95 -0.89 0.68; N -1.38 1.79 -1.40; N -1.44 0.20 2.38; N -1.69 -1.49 -1.80; N 0.70 -1.36 2.46; N 2.15 0.97 1.73; N -1.32 -2.47 0.85; W 0.59 0.52 2.85; N 1.82 2.24 -0.81; N -3.34 0.08 -0.06"}, "highest_saddle": {"neighbours_Å": "W 1.92, W 1.94, W 2.19, W 2.23", "charge_e": -1.23, "cell's_moment_μB": {"with_the_guest": 0.0, "glass_alone": 0.0}, "wavenumbers_per_cm": "220, 398, 805", "partial_volume_Å³": 10.6, "estimated_change_at_a_relaxed_volume_eV": -0.17, "host's_largest_move_Å": "W 0.49", "without_the_guest": "the glass relaxes back", "atoms_near": "W 0.61 -0.45 -1.77; W 0.29 -0.69 1.79; W -1.44 1.65 0.08; W 1.50 1.58 0.49; N -1.73 0.32 1.70; N 0.72 -2.52 -0.91; W 0.04 2.23 -2.07; N 0.12 3.07 -0.07; W -0.55 1.60 2.73; N -2.86 0.76 -1.25; N 2.14 -1.18 2.12; W -0.61 -3.15 0.78; W -1.18 -2.28 -2.22"}, "total_energies_over_the_lowest_site's_on_the_searches'_settings_eV": {"an_even_sample_of_the_places": [["3 W", 1.46], ["5 W", 1.9], ["5 W", 2.66], ["4 W", 2.64], ["4 W", 2.76], ["5 W", 3.06], ["4 W", 3.12], ["5 W", 3.96], ["3 W", 3.92], ["4 W", 4.74]], "one_period_of_the_chain": [{"from": "4 W", "site_eV": 1.68, "jump_Å": 2.0, "through": "4 W", "converged_saddle_eV": 3.65}, {"from": "4 W", "site_eV": 3.83, "jump_Å": 1.1, "saddle": "none on the potential"}, {"from": "4 W", "site_eV": 2.05, "jump_Å": 0.7, "through": "5 W", "top_eV": 2.18}, {"from": "4 W", "site_eV": 1.81, "jump_Å": 0.2, "through": "4 W", "top_eV": 2.09}, {"from": "4 W", "site_eV": 1.86, "jump_Å": 3.0, "through": "4 W", "rough_path's_top_eV": 3.48}, {"from": "3 W", "site_eV": 1.51, "jump_Å": 2.0, "through": "1 W", "top_eV": 3.13}, {"from": "3 W", "site_eV": 2.4, "jump_Å": 0.2, "through": "3 W", "top_eV": 3.06}, {"from": "3 W", "site_eV": 1.6, "jump_Å": 0.0, "through": "3 W", "top_eV": 2.07}, {"from": "3 W", "site_eV": 1.46, "jump_Å": 1.3, "through": "4 W", "top_eV": 2.01}, {"from": "4 W", "site_eV": 1.28, "jump_Å": 2.9, "through": "3 W", "rough_path's_top_eV": 2.16}, {"from": "4 W", "site_eV": 0.52, "jump_Å": 0.1, "through": "4 W", "top_eV": 1.14}, {"from": "4 W", "site_eV": 0.68, "jump_Å": 1.1, "through": "2 W", "top_eV": 2.27}, {"from": "3 W", "site_eV": 2.08, "jump_Å": 1.6, "through": "2 W", "top_eV": 2.68}]}}}, "cell 2": {"search": "On the potential, 220 starts, 100 shakes of the lower sites and 671 rough paths gave sites at 149 places over 1 Å apart, and 29 saddles. No saddles were found to join 9 of the paths that were refined, which count by their highest points. In its further search for the lowest site, 1119 starts had the guest in a host atom's place, and that atom in a hole beside it.", "solution_energy_eV": {"r²SCAN": -3.65, "PBEsol": -3.58, "RPBE": -2.94}, "activation_energy_of_permeation_eV": {"PBEsol": -0.32}, "activation_energy_of_diffusion_eV": {"r²SCAN": 3.15, "PBEsol": 3.26, "RPBE": 2.92}, "r²SCAN": {"lowest_site": {"neighbours_Å": "W 2.08, W 2.22, W 2.30, W 2.37, W 2.46", "charge_e": -1.22, "cell's_moment_μB": {"with_the_guest": 0.0, "glass_alone": 0.0}, "wavenumbers_per_cm": "231, 370, 489", "partial_volume_Å³": 1.9, "estimated_change_at_a_relaxed_volume_eV": -0.02, "host's_largest_move_Å": "N 3.60", "without_the_guest": "the glass relaxes to another state, at -0.15 eV on the searches' settings", "atoms_near": "W 1.73 -0.72 -0.91; W -0.09 -2.17 0.45; W -0.52 0.10 -2.24; W -1.37 1.89 0.44; W 0.96 1.24 1.89; N 0.54 2.53 0.21; N 2.57 0.27 0.84; N -2.09 1.21 -1.34; N -2.60 0.52 1.28; N 1.10 -0.65 2.72; N -1.37 -1.46 2.38; W -2.44 -1.51 -1.53; W 2.53 2.11 -0.13; N 2.47 1.19 -1.90"}, "highest_saddle": {"neighbours_Å": "W 1.94, W 1.97, W 1.99", "charge_e": -1.19, "cell's_moment_μB": {"with_the_guest": 0.0, "glass_alone": 0.0}, "wavenumbers_per_cm": "232, 644, 694", "partial_volume_Å³": 14.2, "estimated_change_at_a_relaxed_volume_eV": -0.28, "host's_largest_move_Å": "W 0.45", "without_the_guest": "the glass relaxes to another state, at -0.04 eV on the searches' settings", "atoms_near": "W -0.89 0.95 1.44; W 1.97 0.00 -0.16; W -0.76 -0.42 -1.79; N -1.63 1.30 -1.10; N 1.28 -1.92 0.56; W 1.29 -0.93 2.37; N -0.74 -0.60 2.85; W 0.72 -2.76 -1.18; W 0.18 2.19 -2.32; W -3.19 0.02 -0.23; W -1.63 -2.78 -0.20; N -2.57 -1.53 -1.45"}, "total_energies_over_the_lowest_site's_on_the_searches'_settings_eV": {"an_even_sample_of_the_places": [["4 W", 1.41], ["4 W", 2.12], ["5 W", 2.33], ["2 N, 5 W", 3.16], ["5 W", 2.77], ["1 N, 4 W", 2.83], ["5 W", 3.45], ["1 N, 5 W", 3.91], ["5 W", 4.04], ["1 N, 3 W", 5.7]], "one_period_of_the_chain": [{"from": "4 W", "site_eV": 1.56, "jump_Å": 2.9, "through": "3 W", "converged_saddle_eV": 3.1}, {"from": "5 W", "site_eV": 2.28, "jump_Å": 0.4, "through": "5 W", "top_eV": 2.37}, {"from": "4 W", "site_eV": 2.24, "jump_Å": 1.4, "through": "4 W", "rough_path's_top_eV": 2.87}, {"from": "5 W", "site_eV": 2.61, "jump_Å": 1.4, "through": "4 W", "top_eV": 3.17}, {"from": "4 W", "site_eV": 2.79, "jump_Å": 1.8, "through": "5 W", "top_eV": 3.07}, {"from": "4 W", "site_eV": 1.84, "jump_Å": 1.4, "through": "1 N, 5 W", "top_eV": 2.84}, {"from": "1 N, 4 W", "site_eV": 2.34, "jump_Å": 1.3, "through": "3 W", "top_eV": 2.39}, {"from": "4 W", "site_eV": 1.6, "jump_Å": 1.8, "through": "1 N, 5 W", "top_eV": 2.91}, {"from": "5 W", "site_eV": 2.47, "jump_Å": 3.6, "through": "3 W", "rough_path's_top_eV": 3.19}, {"from": "4 W", "site_eV": 1.74, "jump_Å": 0.1, "saddle": "none on the potential"}]}}}, "cell 3": {"search": "On the potential, 220 starts, 100 shakes of the lower sites and 739 rough paths gave sites at 142 places over 1 Å apart, and 81 saddles. No saddles were found to join 26 of the paths that were refined, which count by their highest points. In its further search for the lowest site, 1129 starts had the guest in a host atom's place, and that atom in a hole beside it.", "solution_energy_eV": {"r²SCAN": -2.99, "PBEsol": -3.06, "RPBE": -2.39}, "activation_energy_of_permeation_eV": {"r²SCAN": -0.92, "PBEsol": -0.99, "RPBE": -0.37}, "activation_energy_of_diffusion_eV": {"r²SCAN": 2.07, "PBEsol": 2.07, "RPBE": 2.03}, "r²SCAN": {"lowest_site": {"neighbours_Å": "W 2.03, W 2.03, W 2.10, W 2.35", "charge_e": -1.19, "cell's_moment_μB": {"with_the_guest": 0.0, "glass_alone": 0.0}, "wavenumbers_per_cm": "430, 511, 542", "partial_volume_Å³": 4.4, "estimated_change_at_a_relaxed_volume_eV": -0.06, "host's_largest_move_Å": "N 2.79", "without_the_guest": "the glass relaxes to another state, at +0.02 eV on the searches' settings", "atoms_near": "W -0.66 1.74 -0.80; W 1.36 -0.42 -1.45; W -1.74 -1.06 -0.51; W -0.63 -0.77 2.13; N -0.63 -2.44 0.55; N 0.09 0.76 -2.54; N 1.36 -0.80 2.25; N 2.78 -0.27 0.07; N 1.81 2.00 1.42; W -3.13 0.54 0.99; W 0.02 -3.08 -1.37; N -0.05 3.39 0.08"}, "highest_saddle": {"neighbours_Å": "W 1.96, W 2.03, W 2.05", "charge_e": -1.14, "cell's_moment_μB": {"with_the_guest": 0.0, "glass_alone": 0.0}, "wavenumbers_per_cm": "345, 421, 682", "partial_volume_Å³": 4.7, "estimated_change_at_a_relaxed_volume_eV": -0.06, "host's_largest_move_Å": "W 0.52", "without_the_guest": "the glass relaxes to another state, at +0.04 eV on the searches' settings", "atoms_near": "W -1.70 0.07 0.97; W 1.78 -0.52 0.82; W -0.30 -2.03 -0.14; N 2.23 0.54 -0.83; N 0.27 -1.33 -2.10; W -1.43 1.94 -0.87; W 0.16 2.23 1.78; N 0.23 2.03 -2.10; N 1.75 -2.43 0.04; W -0.27 0.33 -3.15; N -3.11 0.91 -0.14; W 0.01 -0.88 3.12; W -2.94 -1.02 -1.22"}, "total_energies_over_the_lowest_site's_on_the_searches'_settings_eV": {"an_even_sample_of_the_places": [["4 W", 1.12], ["5 W", 1.33], ["4 W", 1.27], ["4 W", 1.81], ["5 W", 1.78], ["4 W", 1.72], ["4 W", 2.25], ["3 W", 2.26], ["4 W", 2.71], ["3 W", 4.31]], "one_period_of_the_chain": [{"from": "3 W", "site_eV": 2.04, "jump_Å": 3.5, "through": "2 W", "converged_saddle_eV": 1.9}, {"from": "4 W", "site_eV": 0.93, "jump_Å": 0.0, "through": "4 W", "top_eV": 0.98}, {"from": "4 W", "site_eV": 1.03, "jump_Å": 1.2, "through": "4 W", "top_eV": 1.87}, {"from": "3 W", "site_eV": 1.67, "jump_Å": 2.1, "through": "4 W", "rough_path's_top_eV": 2.17}, {"from": "4 W", "site_eV": 1.72, "jump_Å": 0.2, "through": "4 W", "top_eV": 1.72}, {"from": "4 W", "site_eV": 1.55, "jump_Å": 1.6, "through": "3 W", "top_eV": 2.07}, {"from": "5 W", "site_eV": 1.36, "jump_Å": 1.6, "through": "1 N, 6 W", "rough_path's_top_eV": 1.62}, {"from": "4 W", "site_eV": 0.38, "jump_Å": 2.1, "through": "3 W", "top_eV": 1.73}, {"from": "5 W", "site_eV": 1.18, "jump_Å": 0.9, "through": "5 W", "top_eV": 1.72}, {"from": "4 W", "site_eV": 1.71, "jump_Å": 1.0, "through": "4 W", "top_eV": 1.94}, {"from": "4 W", "site_eV": 1.52, "jump_Å": 0.9, "through": "3 W", "top_eV": 1.94}]}}}}, "doubts": ["Some of these results are doubtful; see the notes after them."], "notes_on_the_results": {"doubts": ["In cell 1, the guest at another site set off a fall of the glass's own, of 0.40 eV in r²SCAN on the searches' settings, so this cell isn't fully settled. Counted from that lower glass, the site was less deep. That glass's own saddles weren't calculated, so the activation energies are unsure by about as much as the fall.", "In cell 1, at the lowest site one of the host's N atoms has moved 2.8 Å, to another place. The search can miss lower sites of that sort, and the way to this one wasn't calculated.", "In cell 2, some or all of the glass's moves at the lowest site lead, without the guest, to a state 0.12 eV lower in r²SCAN. That energy counts from the lower glass, and the values that rest on it are unsure by as much.", "In cell 2, the guest at another site set off a fall of the glass's own, of 1.09 eV in r²SCAN on the searches' settings, so this cell isn't fully settled. Counted from that lower glass, the site was less deep. That glass's own saddles weren't calculated, so the activation energies are unsure by about as much as the fall.", "In cell 2, at the lowest site one of the host's N atoms has moved 3.6 Å, to another place. The search can miss lower sites of that sort, and the way to this one wasn't calculated.", "In cell 3, the guest at another site set off a fall of the glass's own, of 0.65 eV in r²SCAN on the searches' settings, so this cell isn't fully settled. Counted from that lower glass, the site was less deep. That glass's own saddles weren't calculated, so the activation energies are unsure by about as much as the fall.", "In cell 3, at the lowest site one of the host's N atoms has moved 2.8 Å, to another place. The search can miss lower sites of that sort, and the way to this one wasn't calculated.", "In cell 3, DFT didn't join one of the chain's converged saddles to both sites of its hop, so that hop may have a higher one."]}, "run_times": ["r²SCAN relaxation of the glass alone, in VASP, 3 runs (108 atoms): 594 to 3,598 s each on 16 vCPUs (Intel Xeon).", "a map of the guest's sites and hops on the learned potential PET-MAD-S 1.6, 3 runs (109 atoms): 5,740 to 11,903 s each on 32 vCPUs (AMD EPYC, Intel Xeon).", "r²SCAN single points, relaxations and vibrations at the guest's sites, in VASP, 18 runs (109 atoms): 524 to 3,041 s each on 32 vCPUs (AMD EPYC, Intel Xeon).", "final r²SCAN single point without spin, in VASP, 20 runs (108 to 109 atoms): 782 to 8,211 s each on 32 vCPUs (AMD EPYC, Intel Xeon).", "final r²SCAN single point with spin, in VASP, 3 runs (108 atoms): 2,377 to 2,648 s each on 32 vCPUs (AMD EPYC, Intel Xeon).", "r²SCAN single points with and without spin, in VASP, 17 runs (108 to 109 atoms): 409 to 919 s each on 16 vCPUs (AMD EPYC, Intel Xeon).", "final PBEsol single point without spin, in VASP, 20 runs (108 to 109 atoms): 346 to 870 s each on 32 vCPUs (AMD EPYC, Intel Xeon).", "final RPBE single point without spin, in VASP, 20 runs (108 to 109 atoms): 485 to 1,263 s each on 32 vCPUs (AMD EPYC, Intel Xeon).", "r²SCAN relaxation of the glass with its guest taken out, in VASP, 36 runs (108 atoms): 493 to 2,703 s each on 16 vCPUs (AMD EPYC, Intel Xeon).", "r²SCAN single points, saddles and vibrations along the guest's chains of hops, in VASP, 3 runs (109 atoms): 4,826 to 15,049 s each on 32 vCPUs (AMD EPYC, Intel Xeon).", "the guest in the host's atoms' places, on the learned potential PET-MAD-S 1.6, 3 runs (109 atoms): 2,343 to 2,867 s each on 32 vCPUs (AMD EPYC, Intel Xeon).", "r²SCAN single points of the guest's gas or crystal, in VASP (2 atoms): 526 s on 16 vCPUs (AMD EPYC).", "PBEsol single points of the guest's gas or crystal, in VASP (2 atoms): 488 s on 16 vCPUs (AMD EPYC).", "RPBE single points of the guest's gas or crystal, in VASP (2 atoms): 416 s on 16 vCPUs (AMD EPYC)."]}